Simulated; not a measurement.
{"material": "amorphous C₅₈H₄₂ at 2.461 g/cm³", "family": "covalent amorphous films", "design": {"base": "C", "second": "H", "second_percent": 42, "third": null, "third_percent": 0, "fourth": null, "fourth_percent": 0, "packing": 100}, "nominal_atomic_percent": {"C": 58.0, "H": 42.0}, "method": "One cell of this glass, which learned potentials quenched from the melt and DFT then relaxed. One cell's values scatter about the glass's. Springs hindered gas molecules from forming while it was hot, and where there is Si they also hinder any O from bonding to C or H. The density is an input. So fast a quench leaves far more dangling bonds than a real film has, and the composition may really crystallise or unmix. VASP then calculated the cells in r²SCAN+rVV10 at one k-point, without spin. A learned potential proposes how the ions follow a strain or a field, and directions in which it slides are pinned. That can leave one cell's modulus a fifth too high. The moduli are Voigt's averages, an upper bound. Neighbours are counted within 0.4 Å of the sum of their covalent radii but not across four-membered rings, and their means are over the atoms other than hydrogen. The mean bond length averages each kind of bond's median, and leaves out bonds to hydrogen. The formation energy is from the elements' crystals and molecules, with no correction. The electrons' responses are plain r²SCAN's. The spectrum is of independent electrons on a finer mesh, with the empty bands raised by HSE06's shift. The index is at 633 nm, from ε∞ in a finite field, with that spectrum's dispersion.", "check_against_measurements": {"summary": "Against measurements on deposited films, at their measured densities, this method's mean error, and its root-mean-square error in a change, were: Young's modulus 15% high and 31% (9 cases, and 4 with no value); index 31% high and 76% (10 cases, and 7 with no value); dielectric constant κ 4% low and 23% (13 cases, and 1 with no value). Over amorphous materials of all sorts, they were 1% high and 2% for 50 bond lengths, and 1% high and 13% for 53 coordination numbers. The index did no better than predicting no change. No formation energy or thermal conductivity was compared.", "properties": {"Young's modulus": {"bar": "missed, with an error in a change of 31%, against a bar of 22% and 143% for predicting no change", "least_change_taken_as_resolved": "37%"}, "dielectric constant κ": {"bar": "missed, with an error in a change of 23%, against a bar of 15% and 40% for predicting no change", "least_change_taken_as_resolved": "27%"}, "mean bond length": {"bar": "missed, with an error in a change of 2.7% among films, against a bar of 2% and 22% for predicting no change", "least_change_taken_as_resolved": "4%"}, "mean coordination number": {"bar": "missed, with an error in a change of 13% (15% among films), against a bar of 10% and 69% for predicting no change", "least_change_taken_as_resolved": "17%"}}, "failed": {"refractive index": "an error in a change of 76%, against a bar of 3.5% and 18% for predicting no change"}}, "atoms_in_the_cell": {"C": 83, "H": 60}, "density_g_per_cm3": 2.461, "youngs_modulus_gpa": 378.015, "mean_coordination": 3.759, "mean_bond_length_angstrom": 1.491, "formation_energy_ev_per_atom": 0.247, "pressure_gpa": 29.082, "bulk_modulus_gpa": 247.133, "shear_modulus_gpa": 151.805, "hse06_gap_between_levels_at_gamma_ev": 0.436, "failures": ["It gave no response to a field. Its gap in r²SCAN is under 0.25 eV, which is too narrow for a finite field."], "structure_from_the_learned_potential": {"cubic_cell_side_angstrom": 8.936, "positions_angstrom": {"C": [[1.672, 8.137, 3.359], [1.56, 4.969, 4.276], [7.353, 0.067, 8.531], [6.193, 6.345, 8.469], [7.039, 5.725, 1.625], [4.999, 0.592, 0.592], [4.789, 7.558, 6.987], [2.819, 5.595, 4.931], [4.356, 5.23, 7.53], [7.71, 4.691, 5.713], [8.598, 1.533, 1.35], [1.149, 6.315, 1.09], [2.211, 7.827, 5.766], [1.835, 1.526, 2.621], [8.231, 5.522, 2.495], [2.188, 2.9, 2.952], [0.418, 3.978, 0.959], [4.378, 3.937, 2.97], [5.113, 1.101, 3.03], [0.358, 1.357, 5.029], [3.493, 7.775, 0.645], [2.916, 0.767, 1.933], [6.407, 1.006, 0.368], [1.348, 3.619, 8.911], [5.788, 7.834, 2.156], [7.846, 7.892, 0.682], [2.47, 1.788, 7.664], [5.761, 6.279, 2.197], [4.304, 1.288, 1.765], [1.621, 2.165, 8.814], [5.675, 8.351, 4.822], [7.162, 7.282, 6.411], [3.52, 3.0, 3.605], [3.292, 0.72, 4.474], [6.436, 1.732, 2.717], [0.344, 5.193, 1.535], [5.559, 4.322, 3.715], [0.506, 8.414, 2.447], [3.659, 2.741, 7.606], [8.139, 2.302, 7.558], [4.64, 8.159, 5.682], [3.377, 8.622, 5.352], [5.222, 8.55, 3.378], [0.419, 7.766, 1.077], [7.14, 0.977, 1.627], [7.36, 6.483, 0.378], [2.572, 8.713, 0.969], [5.192, 5.337, 8.829], [4.91, 8.124, 0.919], [8.297, 2.994, 1.127], [3.674, 6.574, 7.319], [1.188, 7.702, 4.675], [8.501, 0.901, 7.969], [2.431, 0.461, 3.415], [2.025, 5.934, 8.897], [1.239, 3.529, 3.912], [6.311, 4.319, 6.121], [8.555, 5.302, 6.783], [6.949, 8.171, 5.435], [7.544, 3.046, 8.723], [0.541, 1.101, 0.145], [3.051, 6.796, 8.617], [3.827, 4.718, 1.88], [1.271, 8.706, 0.291], [5.631, 5.838, 3.617], [7.355, 1.865, 3.861], [8.546, 0.989, 3.735], [3.258, 4.189, 7.447], [2.153, 4.589, 8.404], [4.513, 2.093, 6.592], [4.73, 5.638, 1.273], [1.163, 2.646, 5.09], [5.415, 5.434, 6.471], [8.492, 6.812, 6.817], [2.601, 6.452, 6.202], [0.455, 1.067, 2.478], [4.295, 1.758, 4.155], [5.579, 3.663, 5.048], [4.917, 2.493, 5.326], [6.255, 2.392, 8.842], [8.14, 8.428, 3.149], [6.031, 6.687, 7.07], [7.186, 8.45, 1.958]], "H": [[0.277, 3.575, 3.426], [4.755, 6.298, 4.024], [8.831, 7.178, 7.774], [7.403, 2.286, 6.76], [8.506, 6.372, 3.086], [6.795, 4.72, 1.301], [1.423, 8.313, 8.224], [5.663, 4.361, 8.908], [2.368, 7.396, 2.971], [2.82, 4.231, 6.458], [8.505, 1.423, 5.749], [5.593, 2.89, 0.607], [0.82, 6.709, 4.58], [1.034, 0.638, 5.424], [0.032, 0.366, 7.152], [6.467, 6.253, 4.159], [6.163, 2.699, 2.327], [0.639, 4.969, 6.675], [4.275, 2.358, 1.573], [2.182, 2.343, 5.299], [3.401, 4.087, 1.099], [4.058, 2.67, 8.617], [0.323, 8.254, 4.93], [0.087, 2.791, 7.193], [2.919, 5.224, 2.256], [2.869, 0.792, 7.827], [6.858, 1.614, 4.789], [4.217, 8.151, 3.396], [6.847, 8.56, 7.699], [7.687, 2.885, 3.99], [2.317, 2.065, 0.698], [8.2, 5.968, 8.876], [8.171, 3.784, 5.36], [4.426, 0.807, 8.638], [8.296, 4.895, 7.736], [7.633, 3.329, 1.902], [0.709, 5.233, 4.872], [6.354, 3.653, 6.959], [2.169, 3.461, 2.039], [7.399, 4.085, 8.489], [8.036, 4.717, 3.188], [0.891, 3.233, 5.956], [1.45, 5.503, 3.347], [6.486, 4.03, 3.204], [4.825, 8.364, 7.701], [1.932, 1.722, 6.746], [5.772, 2.37, 7.863], [7.686, 5.372, 4.876], [3.29, 3.429, 4.584], [5.499, 7.434, 0.134], [3.603, 4.876, 5.075], [4.408, 1.032, 6.676], [1.763, 8.338, 6.623], [7.907, 7.641, 3.833], [3.208, 6.272, 4.178], [1.885, 6.518, 1.87], [1.747, 6.052, 6.707], [0.245, 7.218, 6.13], [7.771, 8.779, 5.174], [4.931, 5.784, 5.587]]}}, "structure_relaxed_by_dft": {"cubic_cell_side_angstrom": 8.936, "positions_angstrom": {"C": [[1.654, 8.133, 3.373], [1.559, 4.985, 4.237], [7.323, 0.075, 8.539], [6.281, 6.204, 8.406], [7.032, 5.722, 1.641], [4.982, 0.599, 0.597], [4.81, 7.555, 7.022], [2.831, 5.623, 4.873], [4.353, 5.224, 7.497], [7.719, 4.692, 5.7], [8.589, 1.537, 1.354], [1.15, 6.324, 1.074], [2.211, 7.827, 5.771], [1.825, 1.519, 2.629], [8.238, 5.536, 2.501], [2.193, 2.892, 2.944], [0.424, 3.981, 0.961], [4.418, 3.884, 2.915], [5.113, 1.093, 3.028], [0.38, 1.368, 5.034], [3.46, 7.795, 0.618], [2.901, 0.746, 1.962], [6.388, 1.026, 0.386], [1.35, 3.622, 8.89], [5.781, 7.833, 2.181], [7.819, 7.892, 0.685], [2.462, 1.777, 7.653], [5.758, 6.282, 2.205], [4.297, 1.277, 1.767], [1.614, 2.158, 8.803], [5.663, 8.346, 4.846], [7.195, 7.255, 6.387], [3.529, 2.982, 3.599], [3.297, 0.706, 4.481], [6.44, 1.727, 2.74], [0.343, 5.196, 1.527], [5.568, 4.308, 3.705], [0.498, 8.413, 2.444], [3.647, 2.73, 7.584], [8.101, 2.298, 7.56], [4.656, 8.209, 5.74], [3.375, 8.645, 5.386], [5.218, 8.551, 3.392], [0.398, 7.765, 1.063], [7.133, 0.976, 1.64], [7.352, 6.46, 0.388], [2.55, 8.712, 0.967], [5.179, 5.37, 8.806], [4.903, 8.104, 0.912], [8.302, 2.997, 1.139], [3.674, 6.571, 7.292], [1.17, 7.709, 4.693], [8.471, 0.901, 7.969], [2.423, 0.45, 3.415], [2.005, 5.946, 8.855], [1.242, 3.541, 3.885], [6.319, 4.31, 6.105], [8.577, 5.296, 6.772], [6.968, 8.15, 5.432], [7.535, 3.06, 8.741], [0.517, 1.102, 0.138], [3.005, 6.821, 8.568], [3.877, 4.668, 1.827], [1.244, 8.706, 0.285], [5.622, 5.827, 3.618], [7.361, 1.86, 3.889], [8.549, 0.989, 3.748], [3.247, 4.179, 7.397], [2.124, 4.587, 8.341], [4.585, 2.081, 6.624], [4.725, 5.68, 1.255], [1.156, 2.684, 5.086], [5.424, 5.425, 6.451], [8.512, 6.808, 6.858], [2.621, 6.451, 6.163], [0.445, 1.059, 2.475], [4.29, 1.752, 4.149], [5.588, 3.635, 5.032], [4.942, 2.472, 5.326], [6.236, 2.431, 8.888], [8.137, 8.429, 3.161], [6.056, 6.656, 7.052], [7.175, 8.448, 1.972]], "H": [[0.278, 3.582, 3.396], [4.746, 6.285, 4.025], [8.754, 7.135, 7.854], [7.341, 2.274, 6.78], [8.526, 6.401, 3.067], [6.797, 4.71, 1.337], [1.411, 8.318, 8.218], [5.584, 4.367, 0.03], [2.343, 7.373, 2.997], [2.846, 4.222, 6.391], [8.545, 1.43, 5.775], [5.607, 2.934, 0.688], [0.789, 6.719, 4.618], [1.089, 0.667, 5.414], [8.926, 0.358, 7.146], [6.459, 6.229, 4.173], [6.164, 2.688, 2.348], [0.658, 4.965, 6.621], [4.244, 2.349, 1.582], [2.182, 2.427, 5.332], [3.499, 4.029, 1.016], [4.036, 2.692, 8.611], [0.31, 8.263, 4.958], [0.044, 2.787, 7.171], [2.948, 5.147, 2.187], [2.863, 0.779, 7.817], [6.871, 1.594, 4.818], [4.206, 8.169, 3.416], [6.794, 8.566, 7.724], [7.68, 2.884, 4.032], [2.291, 2.043, 0.7], [8.229, 5.943, 0.01], [8.187, 3.785, 5.352], [4.426, 0.816, 8.633], [8.347, 4.865, 7.722], [7.652, 3.34, 1.927], [0.716, 5.236, 4.851], [6.365, 3.645, 6.945], [2.186, 3.44, 2.02], [7.393, 4.098, 8.493], [8.059, 4.748, 3.214], [0.84, 3.279, 5.933], [1.423, 5.528, 3.313], [6.505, 4.034, 3.218], [4.822, 8.326, 7.77], [1.911, 1.708, 6.738], [5.729, 2.429, 7.915], [7.696, 5.374, 4.86], [3.315, 3.471, 4.543], [5.492, 7.554, 0.172], [3.625, 4.913, 5.004], [4.522, 1.018, 6.747], [1.774, 8.313, 6.65], [7.914, 7.634, 3.847], [3.195, 6.311, 4.115], [1.882, 6.547, 1.853], [1.774, 6.026, 6.663], [0.325, 7.249, 6.266], [7.762, 8.796, 5.173], [4.948, 5.785, 5.564]]}}, "run_times": ["melt and quenches on learned NEPs in LAMMPS, and an anneal on PET-MAD-S 1.6, 6 runs (142 to 143 atoms): 6,024 to 6,306 s each on 4 vCPUs (Intel Xeon).", "r²SCAN+rVV10 relaxation in VASP, 6 runs (142 to 143 atoms): 471 to 1,743 s each on 16 vCPUs (AMD EPYC, Intel Xeon).", "a step, with no result, 4 runs: 52 to 268 s each on 16 vCPUs (Intel Xeon).", "r²SCAN+rVV10 elastic constants in VASP, 6 runs (142 to 143 atoms): 615 to 1,485 s each on 16 vCPUs (AMD EPYC, Intel Xeon).", "HSE06 levels in VASP, 4 runs (143 atoms): 356 to 544 s each on 16 vCPUs (AMD EPYC, Intel Xeon).", "r²SCAN optical spectrum in VASP, 4 runs (143 atoms): 432 to 1,218 s each on 16 vCPUs (AMD EPYC, Intel Xeon)."]}